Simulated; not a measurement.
{"formula": "Rb3SrPb2F9", "space_group": "P-3m1", "property": "refractive index and optical absorption", "method": {"name": "r²SCAN by independent particles, moved to HSE06's gap, without excitons, local fields, phonons or spin–orbit coupling", "program": "dft", "known_error": "In our tests on 54 crystals with direct gaps over 1.2 eV, it missed the refractive index measured below the gap by 3% on average, while Abbe numbers were about a quarter too high, and absorption near the edge was often only half the measured."}, "notes": ["If p, d or f levels of Pb form a band edge, spin–orbit coupling mixes them, which can shrink the spread between polarisations.", "The onsets share the error of HSE06's gap. In our tests on ten halides of Tl or Pb, HSE06 without spin–orbit coupling missed the measured gap by 0.3 eV on average, either way.", "In our tests on five halides of Tl or Pb, HSE06's gap with the coupling was 0.4 to 1.0 eV narrower than the measured one.", "The remaining notes are on the crystal's structure and ground state.", "Without spin–orbit coupling, the gap in r²SCAN of a halide of Tl or Pb is typically about 10% too narrow.", "With spin–orbit coupling a gap in r²SCAN is usually too narrow, so it needn't be nearer the real one than the gap without."], "caution": "Some of these results are doubtful; see the notes after them.", "values": {"refractive_index_at_long_wavelengths": 1.55, "electronic_permittivity": 2.42, "refractive_index_at_589_nm": 1.58, "birefringence_at_long_wavelengths": 0.003, "birefringence_at_589_nm": 0.005, "abbe_number": 35, "onset_of_direct_absorption_at_1_per_μm_eV": 4.97, "onset_above_band_gap_eV": 0.05, "onset_of_direct_absorption_at_10_per_μm_eV": 5.37, "direct_absorption_at_589_nm_per_μm": 0, "efficiency_of_an_ideal_solar_cell_0.5_μm_thick_by_direct_absorption_percent": 0.0}, "structure": {"cell": {"a": 6.728, "c": 8.38}, "sites": [["Rb", "1a", 0, 0, 0], ["Rb", "2d", "1/3", "2/3", 0.2743], ["Sr", "1b", 0, 0, 0.5], ["Pb", "2d", "1/3", "2/3", 0.8219], ["F", "3e", 0.5, 0, 0], ["F", "6i", 0.1576, 0.8424, 0.6793]], "relaxed_in": "r²SCAN", "starting_structure": "a calculated one from the Alexandria database"}, "ground_state": {"method": "r²SCAN", "program": "dft", "energy_above_hull_meV_per_atom": 73, "magnetic_order": "none"}, "notes_on_the_results": {"notes": ["Every transition is moved up by 0.73 eV, which makes the least direct gap 4.92 eV, as in HSE06. That is also its band gap.", "The transition across r²SCAN's least direct gap, at Γ, is allowed: its Kane energy 2|p|²/m is 1.38 eV, as a mean over polarisations (0.00 across c and 4.2 along c).", "Some polarisation reaches 1 per μm at 4.93 eV, and at 5.25 eV all of them do, a spread of 0.32 eV. By axis, it is first reached at 5.25 eV across c and 4.93 eV along c.", "Up to 12 eV, the mean ε₂, smoothed by 0.1 eV, has peaks of 3.4 at 6.5 eV, 2.3 at 8.9 eV and 1.4 at 11.4 eV.", "Spin–orbit coupling, which is left out, narrows the least direct gap by 0.50 eV, and may move the onsets by as much."]}, "run_times": {"this_property": ["HSE06 single point with band energies (15 atoms, 18 k-points, bands at 1 k-point): 15 s on 16 vCPUs (Intel Xeon).", "r²SCAN single point with independent-particle optics (15 atoms, 72 k-points, 131 bands, k·p interpolation between the k-points): 61 s on 4 vCPUs (Intel Xeon).", "r²SCAN single point with independent-particle optics (15 atoms, 72 k-points, 1 k-point for the optics, 38 empty bands): 22 s on 4 vCPUs (Intel Xeon).", "Together these used 9.5 vCPU-minutes."]}}